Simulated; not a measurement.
{"formula": "CaHf4Se8", "space_group": "R-3m", "property": "plasma frequency and Fermi velocity", "method": {"name": "r²SCAN+rVV10", "program": "The DFT code and BoltzTraP2 26.3.1", "known_error": "In our tests on 28 metals, its plasma frequencies missed the measured ones by 13% in the median and were mostly too high, most of all in the magnets Fe and FeSn, at 1.7 and 2.6 times the measured."}, "notes": ["BoltzTraP2 interpolated the bands from 198 irreducible k-points. The sums over the Fermi surface are at 300 K, without spin–orbit coupling. The plasma frequency is Drude's, unscreened. All electrons are taken to have one mean free path λ, which isn't calculated. Correlations that make electrons heavier are left out."], "structure": {"cell": {"a": 7.48, "c": 20.414}, "sites": [["Ca", "3a", 0, 0, 0], ["Hf", "3b", 0, 0, 0.5], ["Hf", "9d", 0.5, 0, 0.5], ["Se", "6c", 0, 0, 0.2437], ["Se", "18h", 0.1634, 0.8366, 0.5782]], "relaxed_in": "r²SCAN+rVV10", "starting_structure": "a calculated one from the Alexandria database"}, "values": {"plasma_frequency_eV": 3.16, "rms_fermi_velocity_1e5_m_per_s": 5.58, "resistivity_times_mean_free_path_1e-16_ohm_m2": 28.2, "lowest_plasma_frequency_eV": 1.41, "highest_plasma_frequency_eV": 3.74, "resistivity_times_mean_free_path_along_best_axis_1e-16_ohm_m2": 20.3, "resistivity_times_mean_free_path_along_worst_axis_1e-16_ohm_m2": 130}, "ground_state": {"method": "r²SCAN+rVV10", "program": "dft", "energy_above_hull_meV_per_atom": 8, "magnetic_order": "none"}, "notes_on_the_results": {"notes": ["The plasma frequency is 3.74 eV in the ab plane and 1.41 along c, with a root mean square of 3.16. On their own k-mesh, these sums have 0.31 states per eV and atom at the Fermi level.", "The resistivity times λ is 20.3 × 10⁻¹⁶ Ω m² in the ab plane and 130 along c, with a harmonic mean of 28.2."]}, "run_times": {"this_property": ["r²SCAN+rVV10 single point with band energies, 5 runs (13 atoms, 162 k-points): from 12 s (bands at 32 k-points) to 54 s (bands at 320 k-points) on 16 vCPUs, summing to 3.0 min.", "BoltzTraP2, band interpolation and Boltzmann transport, 3 runs (13 atoms, 4 bands): from 2 s (32 irreducible k-points) to 4 s (198 irreducible k-points) on 4 vCPUs (AMD EPYC), summing to 8 s.", "Together these used 48 vCPU-minutes."]}}